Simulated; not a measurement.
{"formula": "TlSbTe2", "space_group": "R-3m", "property": "band gap under pressure", "method": {"name": "r²SCAN+rVV10, from cells of slightly less and more volume with the shape and atoms relaxed, at 0 K", "program": "dft", "known_error": "In our tests of r²SCAN on nine mostly stiff crystals without moments, the gap's dE/d ln V was on average 1.0 eV from the measured one and its dE/dP 7 meV per GPa, though a soft crystal's error per GPa can be many times that."}, "notes": ["The remaining notes are on the crystal's structure and ground state.", "The ground state's two gaps alone don't show whether spin–orbit coupling has inverted the bands.", "Without spin–orbit coupling, a narrow gap in r²SCAN+rVV10 of a compound of Sb, Te, Hg or Tl can be too wide as well as too narrow.", "With spin–orbit coupling a gap in r²SCAN+rVV10 is usually too narrow, unless the bands are inverted, so it needn't be nearer the real one than the gap without."], "caution": "Some of these results are doubtful; see the notes after them.", "structure": {"cell": {"a": 4.438, "c": 23.419}, "sites": [["Tl", "3a", 0, 0, 0], ["Sb", "3b", 0, 0, 0.5], ["Te", "6c", 0, 0, 0.2402]], "relaxed_in": "r²SCAN+rVV10", "starting_structure": "a measured one from the Crystallography Open Database"}, "values": {"gap_slope_with_pressure_meV_per_GPa": -87.8, "gap_slope_with_log_volume_eV": 3.07, "least_direct_gap_slope_with_log_volume_eV": 3.07, "hydrostatic_bulk_modulus_GPa": 35.0}, "ground_state": {"method": "r²SCAN+rVV10", "program": "dft", "energy_above_hull_meV_per_atom": 0, "band_gap_eV": 0.2, "band_gap_with_spin_orbit_eV": 0.07, "magnetic_order": "none"}, "notes_on_the_results": {"notes": ["With 1% less and more volume (steps of 0.01 in ln V), and the shape and atoms relaxed, the pressure changes by +0.36 and −0.34 GPa, which is a bulk modulus of 35.0 GPa. Each 1% of volume changes a by 0.25% and c by 0.49%.", "The r²SCAN+rVV10 gap changes by −31 meV when squeezed and by +30 meV when stretched, so dE/d ln V is 3.07 eV and dE/dP is −87.8 meV per GPa.", "The gap stays direct, so the least direct gap has nearly the same slope.", "Spin–orbit coupling more than halves the gap in r²SCAN+rVV10, so these values, which leave it out, may be far off.", "The remaining notes are on the crystal's structure and ground state.", "Learned potentials relaxed some other structures of this formula and put them higher, and DFT didn't calculate them, so one may still be lower."]}, "run_times": {"this_property": ["r²SCAN+rVV10 relaxation in a fixed cell, 5 runs (4 atoms, 338 k-points): from 10 s (1 step) to 14 s (3 steps) on 4 vCPUs (AMD EPYC), summing to 56 s.", "r²SCAN+rVV10 single point with band energies, 3 runs (4 atoms, 196 k-points, bands at 98 k-points): 10 to 13 s each on 4 vCPUs (AMD EPYC), summing to 35 s.", "Together these used 6.1 vCPU-minutes."]}}